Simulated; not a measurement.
{"material": "TiIr on ZnO(10-10)", "family": "contacts to zinc oxide and gallium oxide", "design": {"semiconductor": "ZnO", "face": "(10-10)", "contact": "TiIr"}, "name": "TiIr on ZnO(10-10)", "semiconductor": "ZnO", "semiconductor_face": "(10-10)", "contact": "TiIr", "contact_structure": "relaxed from COD 1523519", "contact_space_group": "P4/mmm", "spin": "none, so any magnetic order is left out", "terminating_element": null, "segregated_element": null, "method": "Periodic cells of alternating semiconductor and contact, each with two interfaces and its own orientation of the contact, which takes the strain. The learned potential PET-MAD chose each cell's endings and arrangement. Our DFT code then relaxed all but the semiconductor's middle in r²SCAN (PAW, 480 eV). A barrier joins r²SCAN's Fermi level to the bulk's HSE06 band edges through the electrostatic potential in that middle, with spin–orbit coupling in the valence edge. It and the interface energy are means of the cell's two interfaces. The interface energy is against the bulk semiconductor and the strained contact, whose strain energy is the learned potential's, at the chemical potentials given, which are in the middle of any range that is left free, and against the pure element for any added atoms. That with no reservoir has each cell at the potentials that favour it least, of those that the two crystals allow. A relaxation has settled once its forces are under 0.12 eV/Å and the next step promises under 0.03 eV, or once they are under 0.35 eV/Å and two steps have gained under 0.03 eV.", "check_against_measurements": {"summary": "This method failed its comparison with measurements on such contacts. Against published electron barriers of 28 contacts on ZnO and β-Ga₂O₃, it was 0.57 eV off (root mean square), and 0.28 eV too low on average. The difference between two contacts was 0.75 eV off, which is worse than the 0.25 eV of predicting none, as it makes barriers vary with the metal far more than measured ones do. Compounds and interface energies are unchecked. That comparison came before the search was made to favour stoichiometric faces, and a rerun of most of its cases was still worse than predicting none. The calculated gaps of ZnO and β-Ga₂O₃ are only 2.50 and 4.19 eV, against a measured 3.35 (as quoted in Allen's thesis, University of Canterbury, 2008) and 4.88 (as quoted by Mock et al., Physical Review B 96, 245205, 2017), so hole barriers are probably too low. So these values are this method's, and aren't known to be a real contact's.", "properties": {}}, "notes": ["every interface is clean and at 0 K; the search lets the outer 3 to 4 Å of each crystal mix, which for a reactive metal can take up most or all of the contact, as that may be only 11 Å thick", "the search is short and can miss the lowest arrangement, and the barriers have no image lowering or band bending", "the k-mesh is shifted to leave out the zone's centre, so states at a band's very edge aren't sampled; a negative barrier means that the Fermi level lies in the band, and its size is rough", "VASP supplied the band edges' small steps from the k-mesh to the true extrema, and the spin–orbit shift", "in choosing the cells, any more or less O than a stoichiometric face has was priced at whichever end of the semiconductor's range of chemical potentials favours it least"], "caution": "Some of these results are doubtful; see the notes after them.", "electron_barrier_eV": 0.04, "hole_barrier_eV": 2.46, "hse06_band_gap_eV": 2.5, "interface_energy_J_per_m2": -4.25, "interface_energy_with_no_reservoir_J_per_m2": -0.26, "values_are": "means over the cells", "cells_without_a_result": 0, "barrier_standard_error_eV": 0.34, "barrier_standard_error_is": "from the difference between a cell's two interfaces", "chemical_potentials_against_the_elements_eV": {"Zn": -1.64, "O": -1.64, "Ti": -0.94, "Ir": -0.94}, "cells": [{"contact_face": "(001)", "contact_strains_percent": [5.8, -6.6], "area_angstrom2": 33.8, "formula": "Ir16O40Ti20Zn32", "electron_barrier_eV": 0.04, "hole_barrier_eV": 2.46, "interface_energy_J_per_m2": -4.25, "rough_electron_barriers_at_the_semiconductors_upper_and_lower_faces_from_the_field_in_its_middle_eV": [-0.3, 0.38], "k_mesh": [6, 6, 1], "largest_force_eV_per_angstrom": 0.074, "relaxation_settled": true, "thickest_mixed_layer_angstrom": 0.0, "contact_atoms": 36, "contact_atoms_over_3.6_angstrom_from_the_semiconductors": 20, "structure_from_the_learned_potential": {"lattice_angstrom": [[3.239, 5.226, 0.0], [-3.239, 5.226, 0.0], [-0.15, -3.188, 40.139]], "species": ["Ir", "Ir", "Ir", "Ir", "Ti", "Ti", "Ti", "O", "Ti", "O", "O", "O", "O", "O", "Zn", "Zn", "Zn", "O", "Zn", "O", "O", "O", "Zn", "Zn", "O", "O", "Zn", "Zn", "Zn", "O", "Zn", "O", "Zn", "O", "Zn", "O", "Zn", "O", "Zn", "O", "Zn", "O", "Zn", "O", "Zn", "O", "Zn", "O", "Zn", "O", "Zn", "O", "Zn", "O", "Zn", "O", "Zn", "O", "Zn", "O", "Zn", "Zn", "O", "O", "Zn", "Zn", "O", "O", "Zn", "O", "Zn", "O", "Zn", "Zn", "O", "O", "O", "O", "O", "O", "Ti", "Ti", "Ti", "Ti", "Ir", "Ir", "Ir", "Ir", "Ti", "Ti", "Ti", "Ti", "Ir", "Ir", "Ir", "Ir", "Ti", "Ti", "Ti", "Ti", "Ir", "Ir", "Ir", "Ir", "Ti", "Ti", "Ti", "Ti"], "cartesian_positions_angstrom": [[-1.184, 6.255, -15.059], [1.185, 4.929, -14.964], [-0.405, 2.352, -14.882], [0.448, 8.921, -14.839], [0.002, 0.48, -13.26], [-0.007, 5.835, -12.837], [1.386, 2.913, -12.728], [0.01, 7.783, -12.467], [-1.432, 2.788, -12.14], [-0.037, 4.072, -12.134], [-1.822, 6.015, -12.003], [1.822, 6.065, -11.938], [1.628, 3.165, -10.405], [-1.626, 3.203, -10.256], [-1.649, 5.219, -10.145], [1.634, 5.091, -10.127], [-0.058, 7.784, -9.368], [0.005, 5.809, -9.333], [0.07, 2.574, -9.347], [-0.018, 0.6, -9.266], [-0.007, 8.43, -7.518], [0.006, 3.224, -7.508], [-0.0, 5.2, -7.418], [-0.004, 10.405, -7.384], [-1.617, 5.841, -6.53], [1.612, 5.845, -6.528], [1.62, 7.824, -6.55], [-1.621, 7.821, -6.532], [1.618, 5.225, -4.638], [1.62, 3.246, -4.69], [-1.618, 5.22, -4.637], [-1.62, 3.241, -4.698], [0.0, 2.62, -3.74], [0.0, 0.64, -3.74], [0.0, 7.846, -3.74], [0.0, 5.866, -3.74], [0.0, 0.008, -1.87], [0.0, 8.479, -1.87], [0.0, 5.233, -1.87], [0.0, 3.253, -1.87], [1.619, 2.62, -0.935], [-1.619, 5.866, -0.935], [-1.619, 2.62, -0.935], [1.619, 5.866, -0.935], [-1.619, 5.233, 0.935], [-1.619, 3.253, 0.935], [1.619, 5.233, 0.935], [1.619, 3.253, 0.935], [0.0, 7.846, 1.87], [0.0, 5.866, 1.87], [0.0, 2.62, 1.87], [0.0, 0.64, 1.87], [0.0, 5.233, 3.74], [0.0, 3.253, 3.74], [0.0, 0.008, 3.74], [0.0, 8.479, 3.74], [-1.618, 2.613, 4.644], [1.619, 5.859, 4.688], [1.619, 2.618, 4.648], [-1.619, 5.864, 4.682], [-1.619, 5.216, 6.524], [1.619, 5.216, 6.534], [-1.614, 3.236, 6.536], [1.62, 3.236, 6.544], [0.006, 7.81, 7.414], [0.0, 2.595, 7.435], [0.004, 0.618, 7.486], [-0.004, 5.833, 7.496], [0.019, 10.411, 9.316], [0.02, 8.436, 9.311], [-0.021, 5.192, 9.336], [-0.005, 3.211, 9.343], [-1.598, 7.805, 10.174], [1.614, 7.803, 10.218], [1.631, 5.786, 10.254], [-1.636, 5.816, 10.312], [1.692, 3.598, 11.985], [0.036, 6.557, 12.05], [-1.629, 3.658, 12.064], [-0.042, 1.32, 12.224], [1.644, 5.494, 12.273], [-1.599, 5.574, 12.376], [0.085, 3.109, 13.13], [0.056, 8.086, 13.239], [0.214, 5.458, 14.656], [-2.094, 6.932, 14.935], [2.729, 4.471, 14.938], [-1.38, 2.979, 15.117], [-0.197, 7.58, 16.524], [-1.77, 5.002, 16.638], [2.266, 6.297, 16.664], [0.674, 3.758, 16.539], [0.246, 5.662, 18.374], [-1.375, 3.043, 18.297], [-0.579, 9.548, 18.327], [-2.167, 6.988, 18.315], [-0.146, 7.636, 20.091], [-1.798, 5.008, 20.078], [2.285, 6.32, 20.085], [0.637, 3.677, 20.083], [0.238, 5.647, 21.771], [-1.377, 3.054, 21.873], [-0.559, 9.575, 21.832], [-2.168, 6.974, 21.864], [-0.16, 7.59, 23.633], [-1.768, 5.029, 23.605], [2.245, 6.29, 23.517], [0.673, 3.74, 23.538]]}, "structure_relaxed_in_r2scan": {"lattice_angstrom": [[3.239, 5.226, 0.0], [-3.239, 5.226, 0.0], [-0.122, -3.137, 40.198]], "species": ["Ir", "Ir", "Ir", "Ir", "Ti", "Ti", "Ti", "O", "Ti", "O", "O", "O", "O", "O", "Zn", "Zn", "Zn", "O", "Zn", "O", "O", "O", "Zn", "Zn", "O", "O", "Zn", "Zn", "Zn", "O", "Zn", "O", "Zn", "O", "Zn", "O", "Zn", "O", "Zn", "O", "Zn", "O", "Zn", "O", "Zn", "O", "Zn", "O", "Zn", "O", "Zn", "O", "Zn", "O", "Zn", "O", "Zn", "O", "Zn", "O", "Zn", "Zn", "O", "O", "Zn", "Zn", "O", "O", "Zn", "O", "Zn", "O", "Zn", "Zn", "O", "O", "O", "O", "O", "O", "Ti", "Ti", "Ti", "Ti", "Ir", "Ir", "Ir", "Ir", "Ti", "Ti", "Ti", "Ti", "Ir", "Ir", "Ir", "Ir", "Ti", "Ti", "Ti", "Ti", "Ir", "Ir", "Ir", "Ir", "Ti", "Ti", "Ti", "Ti"], "cartesian_positions_angstrom": [[-1.171, 6.229, -15.076], [1.223, 4.964, -15.127], [-0.405, 2.319, -15.094], [0.472, 8.879, -15.015], [-0.086, 0.425, -13.398], [-0.068, 5.676, -12.85], [1.533, 3.046, -13.403], [-0.289, 7.554, -12.322], [-1.652, 3.011, -12.33], [0.173, 3.805, -12.325], [-1.925, 5.164, -12.142], [1.809, 6.19, -12.084], [1.637, 3.401, -10.026], [-1.633, 3.194, -10.35], [-1.682, 5.202, -10.133], [1.654, 5.268, -10.211], [-0.033, 7.849, -9.345], [-0.034, 5.874, -9.378], [0.031, 2.685, -9.352], [0.003, 0.71, -9.283], [0.032, 8.479, -7.447], [-0.03, 3.274, -7.444], [-0.003, 5.242, -7.475], [-0.005, 10.452, -7.437], [-1.617, 5.889, -6.541], [1.609, 5.862, -6.532], [1.624, 7.841, -6.51], [-1.623, 7.873, -6.563], [1.617, 5.224, -4.667], [1.62, 3.249, -4.67], [-1.618, 5.243, -4.681], [-1.619, 3.264, -4.647], [0.0, 2.62, -3.74], [0.0, 0.64, -3.74], [0.0, 7.846, -3.74], [0.0, 5.866, -3.74], [0.0, 0.008, -1.87], [0.0, 8.479, -1.87], [0.0, 5.233, -1.87], [0.0, 3.253, -1.87], [1.619, 2.62, -0.935], [-1.619, 5.866, -0.935], [-1.619, 2.62, -0.935], [1.619, 5.866, -0.935], [-1.619, 5.233, 0.935], [-1.619, 3.253, 0.935], [1.619, 5.233, 0.935], [1.619, 3.253, 0.935], [0.0, 7.846, 1.87], [0.0, 5.866, 1.87], [0.0, 2.62, 1.87], [0.0, 0.64, 1.87], [0.0, 5.233, 3.74], [0.0, 3.253, 3.74], [0.0, 0.008, 3.74], [0.0, 8.479, 3.74], [-1.618, 2.612, 4.655], [1.619, 5.86, 4.68], [1.618, 2.62, 4.661], [-1.619, 5.866, 4.673], [-1.624, 5.223, 6.531], [1.616, 5.224, 6.545], [-1.618, 3.245, 6.526], [1.615, 3.245, 6.538], [0.004, 7.822, 7.43], [-0.007, 2.612, 7.457], [0.002, 0.634, 7.472], [-0.009, 5.845, 7.484], [0.012, 10.445, 9.335], [0.018, 8.468, 9.295], [-0.028, 5.229, 9.36], [-0.015, 3.244, 9.338], [-1.601, 7.844, 10.18], [1.603, 7.839, 10.251], [1.625, 5.824, 10.239], [-1.644, 5.862, 10.306], [1.718, 3.654, 11.963], [0.038, 6.65, 11.994], [-1.649, 3.712, 12.044], [-0.053, 1.449, 12.156], [1.656, 5.56, 12.28], [-1.606, 5.659, 12.384], [0.097, 3.184, 13.073], [0.044, 8.156, 13.205], [0.255, 5.603, 14.63], [-2.089, 7.027, 14.977], [2.783, 4.56, 14.956], [-1.347, 3.075, 15.036], [-0.151, 7.579, 16.485], [-1.719, 5.037, 16.6], [2.299, 6.446, 16.633], [0.733, 3.929, 16.473], [0.296, 5.738, 18.406], [-1.318, 3.134, 18.39], [-0.519, 9.628, 18.16], [-2.125, 7.072, 18.152], [-0.126, 7.792, 20.021], [-1.764, 5.201, 20.016], [2.339, 6.29, 20.038], [0.717, 3.673, 20.033], [0.286, 5.733, 21.672], [-1.333, 3.123, 21.679], [-0.502, 9.646, 21.896], [-2.13, 7.038, 21.911], [-0.105, 7.624, 23.532], [-1.724, 5.033, 23.523], [2.307, 6.422, 23.434], [0.69, 3.844, 23.443]]}}], "notes_on_the_results": {"notes": ["in cell 1 one or more of the contact's atoms have at least four O neighbours, as in their oxide, which the mixed layer's thickness can miss; the barrier is that of this reacted interface", "in cell 1 the two interfaces together hold much more O than the semiconductor's formula gives, as the search could add and remove atoms; a real contact with less O to draw on could have another barrier", "at electron barriers under 0.37 eV the Fermi level is inside r²SCAN's own conduction band, whose electrons may hold the barrier up", "a negative interface energy may mean that the two crystals gain by reacting, or may come from where a free chemical potential was put in its range. The barrier is that of the arrangements found, and another search could give a different one", "the search could add or remove atoms at the chemical potentials given, as if from a reservoir, and the interface energy includes what that gained; had the two crystals been their only source, with pure elements left over, the same cells would give −0.26 J/m², or less if those elements reacted in turn"]}, "run_times": ["structure search with the learned potential PET-MAD, 4 runs (108 to 201 atoms): 800 to 1,065 s each on 16 vCPUs (AMD EPYC).", "r²SCAN relaxation in our DFT code (108 atoms): 453 s on 16 vCPUs (Intel Xeon).", "r²SCAN single point in our DFT code (108 atoms): 633 s on 16 vCPUs (AMD EPYC)."]}